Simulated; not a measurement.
{"formula": "K2IrBr2Cl4", "space_group": "I4/mmm", "property": "magnetic ordering temperature, exchange couplings and magnons", "method": {"name": "r²SCAN linear response, with a classical Monte Carlo", "program": "The DFT code and UppASD 6.0.2"}, "notes": ["These values belong to the calculated collinear order, which may well not be the real one, and another order would have others.", "The spins are turned slightly, with all the electrons free to relax, and the energy is mapped on E = −Σ J e·e over pairs of unit vectors, so a positive J favours parallel spins.", "The Curie–Weiss temperature is much rougher than an ordering temperature, and can have the wrong sign where couplings compete.", "A coupling's neighbours are the number of such pairs that an atom of its first site has, on average.", "The values leave out spin–orbit coupling.", "The remaining notes are on the crystal's structure and ground state.", "Without a U, r²SCAN+rVV10 can turn an insulating oxide or halide with moments into a metal.", "r²SCAN+rVV10 can give a metal moments that are too large, or that the real one lacks, and can choose the wrong order."], "caution": "Some of these results are doubtful; see the notes after them.", "values": {"curie_temperature_K": 144, "mean_field_temperature_K": 192, "curie_weiss_temperature_K": 192, "model_keeps_the_order": true, "magnon_bandwidth_meV": 138, "mean_spins_with_what_they_induce_μB": {"Ir": 1.0}, "chief_couplings": [{"pair": "Ir–Ir", "distance_Å": 6.93, "neighbours": 12, "J_meV": 4.47}, {"pair": "Ir–Ir", "distance_Å": 9.79, "neighbours": 4, "J_meV": 0.91}, {"pair": "Ir–Ir", "distance_Å": 9.83, "neighbours": 2, "J_meV": 0.74}, {"pair": "Ir–Ir", "distance_Å": 12.0, "neighbours": 16, "J_meV": -0.35}, {"pair": "Ir–Ir", "distance_Å": 12.02, "neighbours": 8, "J_meV": -0.34}]}, "structure": {"cell": {"a": 6.923, "c": 9.828}, "sites": [["K", "4d", 0, 0.5, 0.25], ["Ir", "2a", 0, 0, 0], ["Br", "4e", 0, 0, 0.2508], ["Cl", "8h", 0.2376, 0.2376, 0]], "relaxed_in": "r²SCAN+rVV10", "starting_structure": "a calculated one from the Alexandria database"}, "ground_state": {"method": "r²SCAN+rVV10", "program": "dft", "energy_above_hull_meV_per_atom": 7, "magnetic_order": "ferromagnetic"}, "notes_on_the_results": {"notes": ["An oxide or a halide without a gap is often a false metal, whose couplings can be far from the real crystal's.", "In this calculation it is a metal.", "All of one atom's couplings add up to: Ir +49.7 meV. The model fades them out between 12 and 24 Å, and each sum is of the faded ones, though the chief couplings are given whole.", "In the model this order is stable against every small turn, so no spiral, canting or other order lies lower.", "Moments this small change their size as they turn, which the model leaves out, so the temperatures may be wrong by a factor of two or more.", "The magnons are from linear spin-wave theory without anisotropy, and the stiffness D of ħω = Dq² is 569 meV Å². That is an exchange stiffness A of 0.97 pJ/m. But the long waves depend too much on distant couplings for that to be given as a value. The higher magnons would be broadened by the electrons' spin flips. The model holds these small moments at a fixed size, so its magnons may be far off.", "The response is on a k-mesh of 343 points, with a smearing of 0.1 eV.", "A metal's distant couplings converge slowly. In our test on 142 metals of up to 16 atoms, by the force theorem, a k-mesh 1.5 times as fine, with the couplings faded out by 36 Å, changed the mean-field temperature by a median 1%. It changed those stiffnesses and magnon speeds that we would give as values by a median 3%, and one in ten by over 14%, and it reversed the order's stability against small turns in 9 of the metals.", "The remaining notes are on the crystal's structure and ground state.", "The gap with spin–orbit coupling isn't given, since it didn't pass our checks.", "The Ir ions lie on a symmetry axis and, by a rough count from the net moment, may have their d level partly filled. Uniform strains that split it led to no clearly lower state, but no run started from a Jahn–Teller distortion that alternates from ion to ion. So r²SCAN+rVV10 could have missed a gap that needs such a distortion, or an order of the orbitals or charges."]}, "run_times": {"this_property": ["r²SCAN single point (9 atoms, 75 k-points, spin-polarised, light settings): 10 s on 4 vCPUs (Intel Xeon).", "r²SCAN single point with exchange couplings (9 atoms, 7×7×7 k-mesh, spin-polarised): 6.9 min on 4 vCPUs (Intel Xeon).", "UppASD, classical Heisenberg Monte Carlo temperature scan with the model's ground state and spin waves (1 spin and 120 couplings per cell, supercells of some thousands of spins): 2.0 min on 2 vCPUs (Intel Xeon).", "Together these used 32 vCPU-minutes."]}}